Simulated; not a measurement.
{"formula": "LaY14Mg", "space_group": "Amm2", "property": "relaxed structure and formation energy", "method": {"name": "r²SCAN", "program": "dft", "known_error": "On alloys and other crystals with few anions or none in our tests, it missed measured formation enthalpies by 0.05 eV per atom and volumes by 1.5% on average. Its competing phases and elements may have used any of our builds. Put on one zero, their energies agreed within 0.13 meV per atom in nine of ten, but about one magnetic run in fifty ended in another state."}, "notes": ["DFT took every step of the relaxation. No distortion of lower symmetry was looked for, except any that an order of spins or orbitals brings, so the crystal may be unstable against one.", "The hull is built from a list of measured and predicted phases of these elements, in the same method. Most of those were relaxed by a learned potential and then loosely by DFT, which in a few left the potential's cell as it was.", "In our tests the cohesive energies of 22 transition metals missed by 0.4 eV per atom on average, and a compound carries its elements' errors in proportion.", "The states at the Fermi level are averaged over about 0.1 eV.", "A label such as Y1 counts that element's sites, in the structure's order.", "The formation energy is relative to double hcp La, hcp Y (ferromagnetic in r²SCAN, unlike the real metal; the moments lower that metal by about 40 meV per Y atom) and hcp Mg.", "Our list of phases has no other structure of this formula, so none was compared."], "caution": "Some of these results are doubtful; see the notes after them.", "structure": {"cell": {"a": 11.196, "b": 8.468, "c": 11.179}, "sites": [["La", "2a", 0, 0, 0], ["Y", "2b", 0.5, 0, -0.0003], ["Y", "2b", 0.5, 0, 0.5584], ["Y", "4c", 0.2505, 0, 0.2092], ["Y", "4c", 0.2561, 0, 0.7712], ["Y", "4d", 0, 0.2244, 0.2638], ["Y", "4e", 0.5, 0.2101, 0.2791], ["Y", "8f", 0.2452, 0.2094, 0.4913], ["Mg", "2a", 0, 0, 0.53]], "relaxed_in": "r²SCAN", "before_relaxation": {"source": "a calculated one from the Alexandria database", "space_group": "Amm2", "cell": {"a": 11.132, "b": 8.334, "c": 11.136}, "sites": [["La", "2a", 0, 0, 0], ["Y", "2b", 0.5, 0, 0.0057], ["Y", "2b", 0.5, 0, 0.5615], ["Y", "4c", 0.2512, 0, 0.2121], ["Y", "4c", 0.2538, 0, 0.7711], ["Y", "4d", 0, 0.2232, 0.2669], ["Y", "4e", 0.5, 0.2094, 0.2839], ["Y", "8f", 0.2447, 0.2095, 0.4925], ["Mg", "2a", 0, 0, 0.5363]]}}, "values": {"formation_energy_eV_per_atom": 0.062, "energy_above_hull_meV_per_atom": 78, "cohesive_energy_eV_per_atom": 3.9, "band_gap_eV": 0.0, "states_at_fermi_level_per_eV_per_atom": 0.96, "unenhanced_sommerfeld_coefficient_mJ_per_K2_per_mol_of_atoms": 2.27, "density_g_per_cm3": 4.41, "volume_Å3_per_atom": 33.12, "magnetic_order": "antiferromagnetic", "kind_of_order_is_decided_in_this_method": true, "net_moment_μB_per_formula_unit": 0.0, "dimensions_of_bonding": 3, "is_polar": true, "nearest_neighbours_Å": {"Y–Mg": 3.3, "Y–Y": 3.4, "La–Y": 3.51}, "neighbours": {"La": "12 Y at 3.51 to 3.84 Å", "Y1": "12 Y at 3.48 to 3.77 Å", "Y2": "10 Y at 3.44 to 3.62 Å", "Y3": "9 Y at 3.40 to 3.65 Å and 1 La at 3.65 Å", "Y4": "10 Y at 3.48 to 3.74 Å, 1 La at 3.84 Å and 1 Mg at 3.94 Å", "Y5": "7 Y at 3.44 to 3.80 Å, 2 Mg at 3.50 and 3.53 Å and 2 La at 3.51 and 3.52 Å", "Y6": "11 Y at 3.40 to 3.71 Å", "Y7": "1 Mg at 3.30 Å, 9 Y at 3.44 to 3.77 Å and 1 La at 3.69 Å", "Mg": "10 Y at 3.30 to 3.94 Å"}, "lowest_mixture_of_other_formulas": [{"formula": "Y", "share_of_atoms": 0.875}, {"formula": "LaMg", "space_group": "Pm-3m", "share_of_atoms": 0.125, "formation_energy_eV_per_atom": -0.125, "structure_is_from": "the Materials Project"}], "energy_above_that_mixture_meV_per_atom": 78, "lower_form_from_a_second_start": {"space_group": "Amm2", "cell": {"a": 11.585, "b": 7.274, "c": 12.595}, "sites": [["La", "2a", 0, 0, 0], ["Y", "2b", 0.5, 0, -0.0095], ["Y", "2b", 0.5, 0, 0.4911], ["Y", "4c", 0.2546, 0, 0.1588], ["Y", "4c", 0.2441, 0, 0.6558], ["Y", "4d", 0, 0.2447, 0.241], ["Y", "4e", 0.5, 0.2513, 0.2416], ["Y", "8f", 0.2467, 0.248, 0.4086], ["Mg", "2a", 0, 0, 0.4908]]}}, "notes_on_the_results": {"notes": ["Started from a learned potential's guess instead, DFT relaxes the crystal into another form, with space group Amm2 and 33.17 Å³ per atom, which is 54 meV per atom lower, and which the energy above the hull doesn't count. That form is antiferromagnetic, with moments of up to 0.49 μB within atomic spheres.", "Neighbours in that form: La has 10 Y at 3.52 to 3.75 Å and 2 Mg at 3.64 Å [anticuboctahedron]. Y1, Y2 and Y6 have 12 Y at 3.54 to 3.66 Å [anticuboctahedron]. Y3 has 11 Y at 3.54 to 3.65 Å and 1 La at 3.56 Å [anticuboctahedron]. Y4 has 1 Mg at 3.51 Å and 11 Y at 3.55 to 3.67 Å [anticuboctahedron]. Y5 has 2 La at 3.52 and 3.75 Å, 8 Y at 3.55 to 3.71 Å and 2 Mg at 3.61 and 3.66 Å [anticuboctahedron]. Y7 has 1 Mg at 3.53 Å, 10 Y at 3.55 to 3.67 Å and 1 La at 3.59 Å [anticuboctahedron]. Mg has 10 Y at 3.51 to 3.66 Å and 2 La at 3.64 Å [anticuboctahedron].", "The other values and the later notes are of the crystal, and not of that form.", "DFT often gives a metal weak moments that the real one lacks, so this one's may not be real."]}, "run_times": {"relaxation_and_ground_state": ["The learned potential PET-MAD, first guess at the structure, which DFT may not use (16 atoms): 12 s on 4 vCPUs (Intel Xeon).", "r²SCAN single point, 4 runs (16 atoms): from 32 s (96 k-points, light settings) to 4.4 min (16 k-points, spin-polarised) on 4 vCPUs (AMD EPYC), summing to 7.5 min.", "r²SCAN single point, 77 runs: from 24 s (16 atoms, 108 k-points, spin-polarised, light settings) to 5.3 min (32 atoms, 243 k-points, spin-polarised) on 16 vCPUs, summing to 1.7 h.", "r²SCAN relaxation, 7 runs: from 59 s (16 atoms, 32 k-points, spin-polarised, 6 steps) to 4.5 min (32 atoms, 48 k-points, spin-polarised, 6 steps) on 16 vCPUs, summing to 15 min.", "r²SCAN single point (16 atoms, 108 k-points, spin-polarised, light settings): 4.0 min on 16 vCPUs (AMD EPYC).", "r²SCAN single point with band energies (32 atoms, 192 k-points, bands at 56 k-points, spin-polarised): 6.1 min on 16 vCPUs (AMD EPYC).", "Together these used 34 vCPU-hours."]}}